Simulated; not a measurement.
{"formula": "Ca2Pd2Cu", "space_group": "Fdd2", "property": "optical response and colour of a metal", "method": {"name": "r²SCAN", "program": "dft", "known_error": "In our tests on 21 metals, its reflectance near 633 nm missed the measured one by 4 percentage points in the median, but by 19 to 28 in copper, TiN and AuAl₂, and in an earlier test by 38 in VN."}, "notes": ["The spectrum is that of independent particles, without local fields or spin–orbit coupling. The free electrons' damping isn't calculated, but taken as 0.1 eV. The transitions between bands are smeared by 0.1 eV, and their lifetimes, which would smooth peaks and dips, are left out.", "A reflectance is a flat surface's at normal incidence, and the colour is that of its mirror reflection in daylight. They and ε are means over polarisations. The film is free-standing and has that mean ε, and the sunlight is AM1.5G. The sphere is far smaller than the wavelength, and a value for a range is a mean over photon energy.", "r²SCAN puts the filled d bands of Cu too high, so any transitions from them begin too low, in a true metal by some tenths of an eV.", "The lowest plasmon is taken as the first energy at which ε₁ rises through zero with an ε₂ under 2, or under 5 if that zero is sharp. The strongest peak of energy loss can lie far higher. Over 8 eV ε₁ often grazes zero, so the plasmon can be many eV wide, and another zero could have counted. Its energy hasn't been tested against measurement."], "caution": "The crystal's structure or ground state is in some doubt; see the notes after the results.", "values": {"unscreened_plasma_energy_of_free_electrons_eV": 3.54, "least_unscreened_plasma_energy_over_polarisations_eV": 2.99, "polarisation_of_plasmon_and_onset": "along c", "lowest_plasmon_eV": 9.29, "interband_onset_eV": null, "reflectance_percent": {"450 nm": 46, "550 nm": 47, "633 nm": 49, "650 nm": 51}, "permittivity_at_633_nm": {"ε1": -2.8, "ε2": 11}, "interband_ε2": {"0.5 eV": 68, "0.75 eV": 45, "1 eV": 30, "1.25 eV": 23, "1.5 eV": 15, "2 eV": 11, "3 eV": 8.3, "5 eV": 5.1}, "plasmonic_quality_−ε1/ε2_at_633_nm": 0.26, "colour_CIELAB": {"L*": 74, "a*": 0, "b*": 2, "C*": 2}, "sunlight_absorbed_by_an_opaque_piece_percent": 42, "daylight_through_a_10_nm_film_percent": 38, "width_of_hyperbolic_range_eV": 0.0, "absorption_of_a_small_sphere_in_water_um2_per_um3": {"400 to 700 nm": 25, "700 to 1350 nm": 7.6}, "mean_interband_ε2_from_800_to_2500_nm": 34}, "structure": {"cell": {"a": 9.693, "b": 15.383, "c": 5.54}, "sites": [["Ca", "16b", 0.0795, 0.2016, 0], ["Pd", "16b", 0.0782, 0.1265, 0.4995], ["Cu", "8a", 0, 0, 0.2429]], "relaxed_in": "r²SCAN", "starting_structure": "a calculated one, made by putting other elements into a structure from the Materials Project or the Crystallography Open Database and relaxing it with the learned potential PET-OMat"}, "ground_state": {"method": "r²SCAN", "program": "dft", "energy_above_hull_meV_per_atom": 16, "magnetic_order": "none"}, "notes_on_the_results": {"notes": ["The free electrons' plasma energy is 3.54 eV (3.7 along a, 3.0 along b and 3.8 along c). The plasmon is given for light polarised along c, where the crystal conducts best. That polarisation's ε₁ first rises through zero at 2.08 eV, but with an ε₂ of 8.2 that is too damped to count as a plasmon. The lowest zero that is sharp, or has little loss, is the plasmon at 9.29 eV.", "For light polarised along c, the ε₂ of the transitions between bands is already over 1 at 0.3 eV, the lowest energy that is looked at, so no onset is given. A clear window, in which it stays under 1 just above the plasmon, is looked for only where the plasmon lies under 5 eV.", "At 633 nm, by axis, ε is −2.9 + 12i along a, −4.6 + 11i along b and −0.79 + 8.7i along c. Depending on the polarisation, it reflects 51% along a, 54% along b and 42% along c, a contrast of 12 points.", "The absorption of a small sphere of it in water has no strong, clear peak between 0.5 and 5 eV, but rises to 95 μm² per μm³ by 5 eV. The sphere's plasmon needs ε₁ near −3.5 and a small ε₂.", "From 2.08 eV to 4.43 eV, ε₁ is negative for one polarisation and positive for another. But to count as hyperbolic it has to be larger in size than ε₂ in both, and no such range is 0.05 eV wide. Within that stretch it comes nearest at 2.84 eV, where ε is −3.2 + 9.2i along a, −3.4 + 8.5i along b and 1.8 + 8.6i along c.", "The remaining notes are on the crystal's structure and ground state.", "The crystal lies 16 meV per atom above another structure of this formula, one built by analogy with a form of Ca₂Pd₂Ag, in space group Immm."]}, "run_times": {"this_property": ["r²SCAN single point with independent-particle optics (10 atoms, 324 k-points, 177 bands, k·p interpolation between the k-points): 4.0 min on 4 vCPUs (Intel Xeon)."]}}